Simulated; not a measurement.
{"material": "amorphous Hf₅₉La₄₁ oxide", "nominal_atomic_percent": {"Hf": 21.11, "La": 14.67, "O": 64.22}, "how_its_cells_were_made": "The learned potential PET-MAD-S 1.6 cooled 6 melts of about 100 atoms (starting temperature 4400 to 4500 K) at 97 to 300 K/ps, with its pressure corrected to DFT's, to 45% of their starting temperature, and then to 300 K in a few ps. VASP, in r²SCAN+rVV10 without spin, then relaxed each glass's atoms and volume at 0 K. Springs kept the hot anions from pairing. So fast a quench leaves more disorder than a real glass has, and the composition may really crystallise or unmix.", "cell": "Number 5 of 6. One cell's values scatter about the glass's.", "atoms_in_the_cell": {"Hf": 21, "La": 14, "O": 63}, "structure": {"method": "A learned potential's quench, last relaxed in r²SCAN+rVV10 by our DFT code.", "cubic_cell_side_angstrom": 11.216, "positions_angstrom": {"Hf": [[0.36, 8.11, 5.23], [0.29, 11.02, 3.52], [10.13, 4.59, 10.75], [0.67, 6.08, 8.0], [3.04, 9.35, 2.79], [5.79, 10.78, 0.57], [2.3, 4.0, 6.11], [6.92, 3.97, 4.0], [4.14, 4.65, 2.36], [2.56, 0.55, 0.5], [9.78, 8.43, 8.89], [7.21, 1.14, 5.74], [5.89, 7.4, 3.19], [9.46, 5.79, 2.96], [1.09, 3.45, 2.34], [1.82, 0.73, 6.21], [5.65, 4.21, 7.15], [10.69, 10.51, 0.4], [7.69, 5.86, 8.81], [6.71, 4.7, 0.42], [9.94, 10.75, 6.56]], "La": [[2.34, 9.33, 8.74], [4.36, 7.35, 6.24], [1.07, 7.18, 0.34], [7.74, 10.03, 3.37], [4.83, 7.68, 10.87], [8.08, 1.85, 9.22], [6.58, 9.85, 8.38], [0.38, 1.68, 9.18], [3.07, 4.47, 10.19], [4.14, 1.48, 3.77], [8.26, 7.25, 5.8], [9.05, 2.0, 1.8], [10.16, 3.23, 5.58], [4.37, 1.24, 8.79]], "O": [[10.66, 4.2, 3.41], [4.02, 11.04, 1.9], [7.45, 3.97, 8.16], [2.55, 3.96, 3.9], [5.99, 5.76, 10.0], [0.58, 5.37, 10.05], [9.76, 6.18, 8.31], [7.96, 7.35, 3.2], [2.14, 4.74, 8.05], [6.23, 0.74, 10.2], [5.41, 6.18, 1.54], [10.35, 6.89, 4.42], [6.04, 0.29, 4.4], [4.0, 5.04, 6.27], [3.98, 8.0, 3.88], [8.41, 5.03, 4.9], [6.37, 0.93, 7.52], [5.86, 9.06, 2.03], [3.28, 2.16, 5.94], [7.87, 4.58, 2.24], [6.32, 8.18, 5.08], [0.51, 7.88, 9.08], [2.33, 5.01, 1.4], [1.1, 10.89, 10.42], [4.62, 8.59, 8.24], [2.61, 2.16, 1.79], [9.14, 10.33, 8.5], [2.28, 11.12, 4.35], [2.87, 6.91, 10.02], [3.88, 10.73, 10.55], [9.05, 1.45, 6.86], [3.16, 11.02, 7.39], [4.63, 3.48, 8.63], [6.45, 9.32, 10.61], [10.24, 8.52, 6.84], [8.38, 5.69, 10.72], [1.27, 8.8, 3.59], [11.11, 0.83, 5.29], [8.04, 10.44, 5.8], [10.4, 9.75, 4.74], [0.47, 5.07, 6.17], [0.12, 1.72, 2.88], [10.03, 3.33, 9.21], [10.13, 8.79, 10.92], [6.4, 6.1, 7.09], [8.21, 2.27, 4.17], [1.74, 7.57, 6.68], [10.44, 5.99, 1.26], [0.56, 10.92, 7.56], [5.47, 5.49, 3.96], [0.99, 2.49, 6.95], [7.91, 3.15, 0.0], [4.82, 3.95, 0.54], [9.8, 0.85, 10.86], [2.97, 8.32, 1.17], [2.47, 2.01, 10.19], [7.23, 0.34, 1.68], [5.42, 3.15, 2.87], [1.27, 10.62, 1.68], [6.13, 2.99, 5.64], [11.04, 3.28, 0.71], [7.87, 7.88, 8.39], [9.85, 10.76, 2.25]]}}, "density": {"method": "The volume that VASP's r²SCAN+rVV10 gave after the learned potential's quench.", "known_error": "It was 4% from the measured density (root mean square) in 45 oxide glasses and dense films.", "g_per_cm3": 7.89}, "thermal_conductivity": {"method": "Calculated by the harmonic theory of Allen and Feldman, in r²SCAN+rVV10 without spin, by our plane-wave PAW DFT code. That relaxed the cell's atoms again at its volume, to 0.003 eV/Å, and found its force constants by perturbation theory, at 500 eV and Γ. They were interpolated to 4×4×4 wavevectors, with the long-ranged forces of the Born charges. A mode's diffusivity sums its couplings to the others by the heat flux, and we gave that sum's delta function a Gaussian's standard deviation of 0.99 meV, which is four spacings of the lower half of the modes. The modes have Bose–Einstein statistics, and the structure is frozen at every temperature. Anharmonicity, the long free paths of sound waves, any electrons' heat and a film's interfaces are left out.", "known_error": "It usually reads low, and it failed its check on films. For about 55 bulk oxide glasses at room temperature, it gave a median 0.8 of the measured value, and 0.65 to 1.1 for eight in ten. About a quarter of those were measured as diffusivities, which we multiplied by our own heat capacities. For 19 oxide and nitride films the median was 0.8 too, but that range was 0.5 to 1.6, and it predicted the changes between one laboratory's films no better than assuming none. In–Zn and In–Ga–Zn oxides read 0.45 to 0.75, and no oxide of Hf or Zr could be checked. Other temperatures are nearly unchecked, and the cold values can be much lower still, as Si₃N₄'s was at 100 K.", "cautions": ["Some of these results are doubtful; see the notes after them."], "at_300_k_w_per_m_k": 0.75, "along_x_y_and_z_at_300_k_w_per_m_k": [0.767, 0.724, 0.759], "by_temperature_w_per_m_k": {"100 K": 0.408, "150 K": 0.541, "200 K": 0.637, "250 K": 0.704, "300 K": 0.75, "400 K": 0.806, "500 K": 0.837, "600 K": 0.855}, "notes_on_the_results": {"cautions": ["In this cell, some interpolated modes away from Γ are imaginary, and are left out."]}}, "dielectric_response": {"method": "Perturbation theory in r²SCAN+rVV10 by our DFT code, on a shifted 2×2×2 mesh, with the ions' part from the harmonic modes at Γ. One soft mode can dominate that part in a cell.", "known_error": "These weren't themselves checked against measurements. In 356 oxide cells both constants were a median 2% above those of a method in VASP, whose static constant erred by about 25% against measured oxides. That one was 1.6 to 1.8 times too high for five of nine films with much La or Zr, and only 0.4 to 0.6 of the four highest measured constants, those of Nb₂O₅, SrTa₂O₆, LaLuO₃ and a bismuth borate.", "electronic_dielectric_constant": 4.2, "static_dielectric_constant": 20.5, "mean_born_charges_e": {"Hf": 4.77, "La": 4.19, "O": -2.52}}, "notes_on_the_results": {"remarks": ["1 of the 6 melts showed Bragg peaks at first, and ended amorphous only when cooled again, faster."]}, "run_times": ["r²SCAN+rVV10 relaxation, perturbation theory with a field and Allen–Feldman sums in our DFT code (98 atoms): 833 s on 16 vCPUs (AMD EPYC)."]}